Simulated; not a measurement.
{"formula": "CaYCu", "space_group": "I4mm", "property": "Bader charges", "method": {"name": "r²SCAN, with Bader's analysis of the density", "program": "our DFT code", "known_error": "In our tests on over 100 crystals, our DFT code's and VASP's mean charges of an element differed by 0.01 e in the median, and by about 0.3 e at most, in perchlorates, where our DFT code's match a calculation with all the electrons."}, "notes": ["A Bader charge is not an oxidation state: in a salt it's usually smaller, and in an alloy it also counts how the atoms share the space.", "Our own script averages the atoms' charges, and gives any maximum of the density on a bond between two like atoms of a non-metal or metalloid to those atoms.", "Electrons between the atoms, as in an electride, count as an atom's unless the density has a maximum there."], "caution": "The crystal's structure or ground state is in some doubt; see the notes after the results.", "structure": {"cell": {"a": 3.529, "c": 12.957}, "sites": [["Ca", "2a", 0, 0, 0], ["Y", "2a", 0, 0, 0.2623], ["Cu", "2a", 0, 0, 0.648]], "relaxed_in": "r²SCAN", "starting_structure": "a calculated one from the Alexandria database"}, "values": {"mean_charges_e": {"Ca": 1.18, "Y": 0.76, "Cu": -1.94}, "mean_basin_volumes_Å3": {"Ca": 17.8, "Y": 29.4, "Cu": 33.4}}, "ground_state": {"method": "r²SCAN", "program": "our DFT code", "energy_above_hull_meV_per_atom": 107, "magnetic_order": "ferromagnetic", "kind_of_order_is_decided_in_this_method": false}, "notes_on_the_results": {"notes": ["The remaining notes are on the crystal's structure and ground state.", "The magnetic order is undecided, since the lowest states are too close to rank with confidence. DFT often gives a metal weak moments that the real one lacks, so this one's may not be real."]}, "run_times": {"this_property": ["Our DFT code, r²SCAN single point with Bader charges (3 atoms, 2,700 k-points, spin-polarised): 3.6 min on 4 vCPUs (Intel Xeon)."]}}